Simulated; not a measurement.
{"material": "amorphous Ta₇₄Al₂₆ oxide", "family": "amorphous high-κ oxides", "design": {"base": "Ta", "second": "Al", "second_percent": 26, "third": null, "third_percent": 0, "fourth": null, "fourth_percent": 0, "nitrogen": 0}, "nominal_atomic_percent": {"Al": 8.02, "O": 69.14, "Ta": 22.84}, "method": "One cell of this glass, which learned potentials quenched from the melt and DFT then relaxed. One cell's values scatter about the glass's. Springs kept the hot anions from pairing. So fast a quench leaves more disorder than a real glass has, and the composition may really crystallise or unmix. VASP then calculated the cells in r²SCAN+rVV10 at one k-point, without spin. A cell counts as relaxed if no force is over 0.15 eV/Å. A learned potential proposes how the ions follow a strain or a field, and directions in which it slides are pinned. That can leave one cell's modulus a fifth too high. The moduli are Voigt's averages, an upper bound. Neighbours are counted within 1.32 times the cation's usual distance to its three nearest anions, and their means are over the cations. The mean bond length averages each kind of bond's median. The formation energy is from the elements' crystals and molecules, whose runs had their own cutoff and k-meshes, with no correction. The electrons' responses are plain r²SCAN's. The spectrum is of independent electrons on a finer mesh, with the empty bands raised by HSE06's shift. Tauc's line is fitted where α is 30,000 to 200,000 per cm, and no gap is given where it ends well below the cells' lowest transitions. The index is at 633 nm, from ε∞ in a finite field, with that spectrum's dispersion.", "check_against_measurements": {"summary": "Against measurements on dense films and bulk glasses of oxides and oxynitrides, this method's mean error, and its root-mean-square error in a change, were: density 1% low and 5% (45 cases); Young's modulus 18% low and 21% (29 cases); index 1% high and 3% (34 cases); dielectric constant κ 3% low and 37% (76 cases); Tauc gap 13% low and 23% (31 cases, and 1 with no value). Over amorphous materials of all sorts, they were 1% high and 2% for 50 bond lengths, and 1% high and 13% for 53 coordination numbers. No formation energy or thermal conductivity was compared.", "properties": {"density": {"bar": "met", "least_change_taken_as_resolved": "12%"}, "Young's modulus": {"bar": "missed, with an error in a change of 21% (23% among films), against a bar of 11% and 64% for predicting no change", "least_change_taken_as_resolved": "26%"}, "refractive index": {"bar": "missed, with an error in a change of 4.1% among films, against a bar of 3.5% and 19% for predicting no change", "least_change_taken_as_resolved": "7%"}, "dielectric constant κ": {"bar": "missed, with an error in a change of 37% (45% among films), against a bar of 15% and 90% for predicting no change", "least_change_taken_as_resolved": "57%"}, "Tauc gap": {"bar": "missed, with an error in a change of 23%, against a bar of 9% and 39% for predicting no change", "least_change_taken_as_resolved": "26%"}, "mean bond length": {"bar": "missed, with an error in a change of 2.7% among films, against a bar of 2% and 22% for predicting no change", "least_change_taken_as_resolved": "4%"}, "mean coordination number": {"bar": "missed, with an error in a change of 13% (15% among films), against a bar of 10% and 69% for predicting no change", "least_change_taken_as_resolved": "17%"}}}, "atoms_in_the_cell": {"Al": 8, "O": 67, "Ta": 22}, "density_g_per_cm3": 6.926, "youngs_modulus_gpa": 97.148, "mean_coordination": 5.233, "mean_bond_length_angstrom": 1.912, "formation_energy_ev_per_atom": -3.07, "bulk_modulus_gpa": 88.353, "shear_modulus_gpa": 36.89, "failures": [], "structure_from_the_learned_potential": {"cubic_cell_side_angstrom": 10.908, "positions_angstrom": {"Al": [[4.239, 7.049, 5.571], [9.254, 6.764, 0.072], [0.844, 1.869, 10.436], [9.5, 7.533, 8.047], [0.011, 4.743, 3.459], [9.89, 9.867, 10.078], [5.738, 5.678, 10.204], [7.429, 10.838, 3.804]], "O": [[5.755, 0.287, 4.377], [3.266, 3.233, 7.868], [5.095, 1.609, 9.587], [2.504, 7.381, 5.851], [5.415, 8.512, 1.551], [8.586, 3.273, 5.036], [9.515, 8.033, 9.741], [6.537, 2.726, 1.284], [9.694, 5.807, 8.269], [6.684, 10.027, 10.647], [6.292, 3.767, 6.823], [0.357, 0.105, 2.504], [4.188, 5.659, 9.419], [3.114, 10.258, 5.262], [4.596, 0.226, 0.984], [0.378, 9.926, 8.956], [2.737, 3.434, 4.824], [0.323, 2.994, 3.679], [9.437, 7.697, 4.778], [7.982, 7.407, 1.079], [0.301, 3.227, 9.476], [7.59, 1.716, 10.045], [9.443, 0.803, 6.54], [4.005, 5.421, 6.515], [5.517, 5.62, 1.047], [10.887, 3.153, 6.445], [3.761, 3.773, 2.255], [9.414, 4.835, 2.663], [7.157, 6.195, 5.38], [8.628, 5.062, 0.112], [6.492, 7.197, 9.625], [6.468, 4.259, 9.561], [6.007, 9.973, 7.531], [10.507, 0.668, 10.843], [8.112, 8.283, 7.124], [4.51, 7.59, 7.626], [7.753, 10.068, 5.438], [2.101, 9.824, 0.156], [10.822, 6.889, 0.868], [9.208, 9.767, 0.895], [6.995, 1.351, 7.377], [4.416, 1.496, 6.499], [5.335, 3.707, 4.522], [2.91, 7.442, 1.109], [4.208, 9.068, 9.966], [9.031, 0.845, 3.731], [4.528, 6.289, 3.907], [0.759, 0.753, 5.118], [7.384, 0.247, 1.928], [9.26, 2.424, 1.445], [8.686, 10.386, 8.919], [6.994, 4.635, 3.087], [1.391, 5.234, 7.532], [0.811, 8.891, 4.202], [0.304, 5.75, 4.807], [1.394, 4.948, 2.32], [2.166, 7.856, 8.755], [10.852, 7.966, 7.023], [5.33, 8.528, 5.356], [1.801, 5.581, 10.037], [3.015, 9.566, 2.794], [1.52, 2.463, 1.039], [8.87, 3.394, 8.088], [7.453, 9.031, 3.329], [2.153, 1.107, 9.465], [2.7, 1.234, 3.238], [3.372, 10.504, 7.873]], "Ta": [[4.041, 3.516, 6.047], [7.995, 10.711, 7.285], [7.759, 8.067, 5.172], [2.893, 6.178, 8.238], [3.745, 9.359, 1.141], [5.547, 8.565, 8.808], [10.191, 1.898, 5.214], [4.854, 10.401, 5.772], [7.222, 2.886, 8.587], [1.601, 6.186, 0.824], [9.646, 0.555, 1.742], [2.155, 9.692, 9.199], [10.712, 4.235, 8.02], [7.084, 4.308, 5.194], [5.102, 4.984, 2.732], [0.665, 7.466, 5.417], [3.693, 1.477, 8.397], [7.221, 9.029, 1.344], [6.233, 1.067, 0.376], [2.122, 2.888, 2.731], [1.723, 10.537, 3.877], [8.207, 3.974, 1.548]]}}, "structure_relaxed_by_dft": {"cubic_cell_side_angstrom": 10.81, "positions_angstrom": {"Al": [[4.201, 7.022, 5.554], [9.261, 6.741, 0.062], [0.789, 1.928, 10.342], [9.411, 7.503, 7.921], [10.72, 4.692, 3.454], [9.829, 9.806, 9.991], [5.862, 5.613, 10.159], [7.306, 10.762, 3.75]], "O": [[5.654, 0.348, 4.331], [3.223, 3.297, 7.849], [5.026, 1.632, 9.527], [2.47, 7.352, 5.649], [5.387, 8.281, 1.5], [8.592, 3.282, 5.057], [9.475, 7.972, 9.617], [6.34, 2.699, 1.313], [9.522, 5.771, 7.961], [6.565, 9.811, 10.453], [6.127, 3.667, 6.763], [0.316, 0.177, 2.466], [4.257, 5.679, 9.527], [3.058, 10.165, 5.226], [4.55, 0.139, 0.995], [0.389, 9.865, 8.86], [2.693, 3.439, 4.735], [0.263, 2.945, 3.622], [9.306, 7.621, 4.712], [8.027, 7.319, 1.143], [0.248, 3.261, 9.371], [7.515, 1.637, 9.967], [9.372, 0.764, 6.501], [3.966, 5.4, 6.486], [6.009, 5.352, 1.102], [0.083, 3.086, 6.379], [3.687, 3.868, 2.148], [9.307, 4.907, 2.52], [7.066, 6.142, 5.451], [8.654, 5.064, 10.781], [6.574, 7.12, 9.557], [6.453, 4.176, 9.45], [5.924, 9.863, 7.481], [10.368, 0.726, 10.723], [8.014, 8.291, 7.062], [4.48, 7.515, 7.605], [7.656, 9.993, 5.352], [2.047, 9.654, 0.207], [0.031, 6.888, 0.811], [9.116, 9.702, 0.87], [6.872, 1.281, 7.246], [4.283, 1.525, 6.445], [5.263, 3.696, 4.467], [2.983, 7.246, 1.135], [4.13, 8.914, 9.9], [8.897, 0.871, 3.696], [4.562, 6.251, 3.874], [0.781, 0.698, 5.096], [7.291, 0.224, 1.87], [9.021, 2.486, 1.41], [8.602, 10.311, 8.869], [7.001, 4.522, 3.2], [1.386, 5.262, 7.473], [0.731, 8.792, 4.055], [0.188, 5.646, 4.846], [1.337, 4.924, 2.399], [2.124, 7.715, 8.706], [10.757, 8.01, 6.926], [5.298, 8.472, 5.309], [1.871, 5.373, 9.966], [3.028, 9.391, 2.831], [1.464, 2.524, 1.025], [8.781, 3.307, 7.947], [7.325, 8.956, 3.277], [2.104, 1.121, 9.448], [2.693, 1.214, 3.155], [3.356, 10.429, 7.833]], "Ta": [[3.985, 3.496, 6.001], [7.931, 10.554, 7.214], [7.621, 8.008, 5.093], [2.955, 6.06, 8.273], [3.713, 9.174, 1.154], [5.571, 8.505, 8.816], [10.117, 1.85, 5.165], [4.783, 10.345, 5.747], [7.149, 2.783, 8.472], [1.64, 6.037, 0.841], [9.488, 0.628, 1.698], [2.15, 9.558, 9.134], [10.622, 4.232, 7.869], [7.056, 4.27, 5.203], [5.11, 4.902, 2.757], [0.618, 7.4, 5.331], [3.596, 1.511, 8.366], [7.162, 8.906, 1.286], [6.12, 1.093, 0.387], [2.091, 2.894, 2.727], [1.682, 10.425, 3.78], [8.025, 4.105, 1.445]]}}, "run_times": ["melt and quench on the learned potential PET-MAD-S 1.6 (with VASP's single points, to correct its pressure), 6 runs (97 to 104 atoms): 4,974 to 9,202 s each on 4 vCPUs (AMD EPYC, Intel Xeon).", "r²SCAN+rVV10 relaxation in VASP, 6 runs (97 to 104 atoms): 407 to 1,463 s each on 16 vCPUs (AMD EPYC, Intel Xeon).", "r²SCAN response to a field in VASP, 4 runs (97 to 104 atoms): 1,115 to 2,388 s each on 16 vCPUs (AMD EPYC, Intel Xeon).", "r²SCAN+rVV10 force constants in VASP, 4 runs (97 to 104 atoms): 504 to 847 s each on 16 vCPUs (AMD EPYC, Intel Xeon).", "r²SCAN+rVV10 elastic constants in VASP, 6 runs (97 to 104 atoms): 662 to 1,442 s each on 16 vCPUs (AMD EPYC).", "HSE06 levels in VASP, 4 runs (97 to 104 atoms): 165 to 269 s each on 16 vCPUs (AMD EPYC, Intel Xeon).", "r²SCAN optical spectrum in VASP, 4 runs (97 to 104 atoms): 478 to 1,072 s each on 16 vCPUs (AMD EPYC).", "r²SCAN response to a field in VASP (again, by damped steps, as the Born charges had missed their sum rule) (104 atoms): 1,782 s on 16 vCPUs (Intel Xeon)."]}